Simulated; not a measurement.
{"series": "Binding of CN⁻, to give M(II) with 1 × cyanide, at a net charge of +1", "what_changes": "the element M", "about": "These values are gathered from the members' own records, and the series may have further members that aren't given here. A pair of members is compared in the methods that have both. The methods disagree on it if two put it in opposite orders, each by more than any stated margin, and it's otherwise too close to tell if one is within that margin. Signs are counted likewise. A percentage is null where the mean size is within the margin. Agreement between methods doesn't show that they're right.", "quantities": [{"quantity": "log₁₀ K of binding, with 12 outer waters", "methods_and_checks": ["Single points in def2-TZVPD and SMD water, with any CCSD(T) in a local approximation (DLPNO) and near its basis limit, on B3LYP-D4's structures and vibrations of the lowest forms that a learned potential proposed, at 25 °C. Any CCSD(T) has ωB97M-V's outer waters. All methods share their arrangements, which scatter by about 6 kJ/mol a solute, so small differences between members may be chance. Against 553 binding constants that were measured, or follow from measured constants, ωB97M-V's values with 12 outer waters were 2.5 powers of ten off on average (50% of their mean size), with a mean error of +1.8. The other methods' average misses were: PBE0-D3(BJ) 3.3, r²SCAN-D4 2.9, CCSD(T) 2.5 (on 131). Between like-charged cases that differ only in the ion or the ligand, the 2741 changes were off by 67% of their measured mean size, and 92% of the 1754 of a power of ten or more had the right sign. Within one oxidation state, the 2708 changes were off by 67% of their measured mean size, and 92% of the 1736 of a power of ten or more had the right sign. The check of ωB97M-V, whose marks were 2 powers of ten, 50% and 85%, was missed."], "members": [{"member": "Fe", "note": "[Fe(H₂O)₆]²⁺ + CN⁻ ⇌ [Fe(CN)(H₂O)₅]⁺ + H₂O.", "ωB97M-V": 5.1, "PBE0-D3(BJ)": 5.9, "r²SCAN-D4": 7.1}, {"member": "Co", "note": "[Co(H₂O)₆]²⁺ + CN⁻ ⇌ [Co(CN)(H₂O)₅]⁺ + H₂O.", "ωB97M-V": 8.2, "PBE0-D3(BJ)": 9.2, "r²SCAN-D4": 10.0}, {"member": "Ni", "note": "[Ni(H₂O)₆]²⁺ + CN⁻ ⇌ [Ni(CN)(H₂O)₅]⁺ + H₂O.", "ωB97M-V": 9.8, "PBE0-D3(BJ)": 10.4, "r²SCAN-D4": 11.3}, {"member": "Cu", "note": "[Cu(H₂O)₆]²⁺ + CN⁻ ⇌ [Cu(CN)(H₂O)₄]⁺ + 2 H₂O.", "ωB97M-V": 11.0, "PBE0-D3(BJ)": 13.2, "r²SCAN-D4": 13.4}, {"member": "Zn", "note": "[Zn(H₂O)₆]²⁺ + CN⁻ ⇌ [Zn(CN)(H₂O)₅]⁺ + H₂O.", "ωB97M-V": 6.9, "PBE0-D3(BJ)": 7.6, "r²SCAN-D4": 7.4, "CCSD(T)": 7.8}], "agreement": {"margin": 0.5, "all methods": {"on_each_member's_sign": {"agree": 5, "disagree": 0}, "on_each_pair's_order": {"agree": 9, "disagree": 0, "too_close_to_tell": 1}}, "PBE0-D3(BJ) against ωB97M-V": {"on_each_member's_sign": {"agree": 5, "disagree": 0}, "on_each_pair's_order": {"agree": 10, "disagree": 0}, "mean_difference": 1.06, "mean_absolute_difference_as_percent_of_the_mean_size": 12.9, "mean_absolute_difference_in_changes_between_members_as_percent_of_their_mean_size": 23.8}, "r²SCAN-D4 against ωB97M-V": {"on_each_member's_sign": {"agree": 5, "disagree": 0}, "on_each_pair's_order": {"agree": 9, "disagree": 0, "too_close_to_tell": 1}, "mean_difference": 1.64, "mean_absolute_difference_as_percent_of_the_mean_size": 20.0, "mean_absolute_difference_in_changes_between_members_as_percent_of_their_mean_size": 29.3}}}, {"quantity": "log₁₀ K of binding, with no outer waters", "methods_and_checks": ["Single points in def2-TZVPD and SMD water, with any CCSD(T) in a local approximation (DLPNO) and near its basis limit, on B3LYP-D4's structures and vibrations of the lowest forms that a learned potential proposed, at 25 °C. Each species' form was chosen by ωB97M-V, allowing for outer waters, and so needn't be its lowest without them, or in another method. Against 553 binding constants that were measured, or follow from measured constants, ωB97M-V's values with no outer waters were 9.3 powers of ten off on average (185% of their mean size), with a mean error of +9.3. The other methods' average misses were: PBE0-D3(BJ) 10.0, r²SCAN-D4 10.1, LC-ωPBE-D3(BJ) 10.4, CCSD(T) 9.1 (on 188). Between like-charged cases that differ only in the ion or the ligand, the 2741 changes were off by 121% of their measured mean size, and 93% of the 1754 of a power of ten or more had the right sign. Within one oxidation state, the 2708 changes were off by 120% of their measured mean size, and 93% of the 1736 of a power of ten or more had the right sign. The check of ωB97M-V, whose marks were 2 powers of ten, 50% and 85%, was missed."], "members": [{"member": "Fe", "note": "[Fe(H₂O)₆]²⁺ + CN⁻ ⇌ [Fe(CN)(H₂O)₅]⁺ + H₂O.", "ωB97M-V": 9.3, "PBE0-D3(BJ)": 10.9, "r²SCAN-D4": 11.1, "LC-ωPBE-D3(BJ)": 10.9}, {"member": "Co", "note": "[Co(H₂O)₆]²⁺ + CN⁻ ⇌ [Co(CN)(H₂O)₅]⁺ + H₂O.", "ωB97M-V": 10.2, "PBE0-D3(BJ)": 11.6, "r²SCAN-D4": 11.8, "LC-ωPBE-D3(BJ)": 12.0}, {"member": "Ni", "note": "[Ni(H₂O)₆]²⁺ + CN⁻ ⇌ [Ni(CN)(H₂O)₅]⁺ + H₂O.", "ωB97M-V": 12.0, "PBE0-D3(BJ)": 13.5, "r²SCAN-D4": 13.6, "LC-ωPBE-D3(BJ)": 14.1}, {"member": "Cu", "note": "[Cu(H₂O)₆]²⁺ + CN⁻ ⇌ [Cu(CN)(H₂O)₄]⁺ + 2 H₂O.", "ωB97M-V": 14.5, "PBE0-D3(BJ)": 16.7, "r²SCAN-D4": 16.8, "LC-ωPBE-D3(BJ)": 18.0}, {"member": "Zn", "note": "[Zn(H₂O)₆]²⁺ + CN⁻ ⇌ [Zn(CN)(H₂O)₅]⁺ + H₂O.", "ωB97M-V": 10.2, "PBE0-D3(BJ)": 11.4, "r²SCAN-D4": 10.8, "LC-ωPBE-D3(BJ)": 11.6, "CCSD(T)": 11.2}], "agreement": {"margin": 0.5, "all methods": {"on_each_member's_sign": {"agree": 5, "disagree": 0}, "on_each_pair's_order": {"agree": 8, "disagree": 0, "too_close_to_tell": 2}}, "PBE0-D3(BJ) against ωB97M-V": {"on_each_member's_sign": {"agree": 5, "disagree": 0}, "on_each_pair's_order": {"agree": 8, "disagree": 0, "too_close_to_tell": 2}, "mean_difference": 1.58, "mean_absolute_difference_as_percent_of_the_mean_size": 14.1, "mean_absolute_difference_in_changes_between_members_as_percent_of_their_mean_size": 18.0}, "r²SCAN-D4 against ωB97M-V": {"on_each_member's_sign": {"agree": 5, "disagree": 0}, "on_each_pair's_order": {"agree": 8, "disagree": 0, "too_close_to_tell": 2}, "mean_difference": 1.58, "mean_absolute_difference_as_percent_of_the_mean_size": 14.1, "mean_absolute_difference_in_changes_between_members_as_percent_of_their_mean_size": 29.5}, "LC-ωPBE-D3(BJ) against ωB97M-V": {"on_each_member's_sign": {"agree": 5, "disagree": 0}, "on_each_pair's_order": {"agree": 9, "disagree": 0, "too_close_to_tell": 1}, "mean_difference": 2.08, "mean_absolute_difference_as_percent_of_the_mean_size": 18.5, "mean_absolute_difference_in_changes_between_members_as_percent_of_their_mean_size": 38.5}}}, {"quantity": "the product's shortest bond from the centre to that ligand, in Å", "methods_and_checks": ["B3LYP-D4 in C-PCM water, with no outer waters. Each species' form was chosen by ωB97M-V, allowing for outer waters, and so needn't be its lowest without them, or in another method."], "members": [{"member": "Fe", "note": "In [Fe(CN)(H₂O)₅]⁺.", "B3LYP-D4": 2.118}, {"member": "Co", "note": "In [Co(CN)(H₂O)₅]⁺.", "B3LYP-D4": 2.073}, {"member": "Ni", "note": "In [Ni(CN)(H₂O)₅]⁺.", "B3LYP-D4": 2.025}, {"member": "Cu", "note": "In [Cu(CN)(H₂O)₄]⁺.", "B3LYP-D4": 1.961}, {"member": "Zn", "note": "In [Zn(CN)(H₂O)₅]⁺.", "B3LYP-D4": 2.051}]}]}